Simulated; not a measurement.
{"formula": "LaPtZn", "space_group": "Pnma", "property": "plasma frequency and Fermi velocity", "method": {"name": "r²SCAN", "program": "The DFT code and BoltzTraP2 26.3.1", "known_error": "In our tests on 28 metals, its plasma frequencies missed the measured ones by 13% in the median and were mostly too high, most of all in the magnets Fe and FeSn, at 1.7 and 2.6 times the measured."}, "notes": ["BoltzTraP2 interpolated the bands from 2430 irreducible k-points. The sums over the Fermi surface are at 300 K, without spin–orbit coupling. The plasma frequency is Drude's, unscreened. All electrons are taken to have one mean free path λ, which isn't calculated. Correlations that make electrons heavier are left out."], "values": {"plasma_frequency_eV": 3.59, "rms_fermi_velocity_1e5_m_per_s": 3.98, "resistivity_times_mean_free_path_1e-16_ohm_m2": 16.4, "lowest_plasma_frequency_eV": 2.48, "highest_plasma_frequency_eV": 4.44, "resistivity_times_mean_free_path_along_best_axis_1e-16_ohm_m2": 10.9, "resistivity_times_mean_free_path_along_worst_axis_1e-16_ohm_m2": 30.8}, "structure": {"cell": {"a": 7.199, "b": 4.356, "c": 8.205}, "sites": [["La", "4c", 0.0357, 0.25, 0.1924], ["Pt", "4c", 0.2665, 0.25, 0.8891], ["Zn", "4c", 0.1446, 0.25, 0.5669]], "relaxed_in": "r²SCAN", "starting_structure": "a calculated one from the Alexandria database"}, "ground_state": {"method": "r²SCAN", "program": "dft", "energy_above_hull_meV_per_atom": 0, "magnetic_order": "none"}, "notes_on_the_results": {"notes": ["The plasma frequency is 4.44 eV along b, 3.58 along a and 2.48 along c, with a root mean square of 3.59. On their own k-mesh, these sums have 0.67 states per eV and atom at the Fermi level.", "The resistivity times λ is 10.9 × 10⁻¹⁶ Ω m² along b, 17.2 along a and 30.8 along c, with a harmonic mean of 16.4."]}, "run_times": {"this_property": ["r²SCAN single point with band energies, 10 runs (12 atoms, 200 k-points): from 11 s (bands at 69 k-points) to 88 s (bands at 1,215 k-points) on 16 vCPUs, summing to 5.5 min.", "BoltzTraP2, band interpolation and Boltzmann transport, 5 runs (12 atoms, 8 bands): from 4 s (69 irreducible k-points) to 37 s (2,430 irreducible k-points) on 4 vCPUs (AMD EPYC), summing to 58 s.", "Together these used 91 vCPU-minutes."]}}